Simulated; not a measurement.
{"formula": "Rb2CaFeF6", "space_group": "I4/mmm", "property": "effective masses", "method": {"name": "r²SCAN+U without spin–orbit coupling or phonons, as the bare bands' conductivity masses, averaged over each edge's carriers at 300 K", "program": "The DFT code and BoltzTraP2 26.3.1"}, "notes": ["A carrier's mass is the harmonic mean over directions.", "The distance to the next band is the least at one k-point, among the states within 0.1 eV of the edge.", "A density-of-states mass is that of one band with both spins which would hold as many carriers.", "The moments are held in their order, which a real crystal may have lost at 300 K. Another order, even of nearly the same energy, can halve or double a heavy mass.", "Values are capped at 50 mₑ. A heavier mass is only rough, and the interpolation's noise can make it far too light.", "These masses can depend strongly on the U, and with the same U two codes differed by a quarter in one of our tests. Real carriers in such a crystal may hop as small polarons, which are left out.", "Coordinates of k are in the reciprocal axes of the conventional cell.", "The remaining notes are on the crystal's structure and ground state.", "In our tests on five chlorides and bromides, the gap in r²SCAN with a U was up to 1.5 eV too narrow. We have tested no fluoride, whose gap may be several eV too narrow.", "r²SCAN+U can choose the wrong magnetic order, or give one to a crystal that really has none."], "caution": "Some of these results are doubtful; see the notes after them.", "values": {"electron_mass_mₑ": 2.1, "electron_masses_by_direction_mₑ": {"in the ab plane": 2.2, "along c": 2.0}, "electron_density_of_states_mass_mₑ": 0.91, "effective_density_of_conduction_states_at_300_K_per_cm3": 2.2e+19, "conduction_bottom_at": "Γ", "distance_to_the_next_conduction_band_of_its_spin_eV": 0.0, "distance_to_the_conduction_bottom_of_the_other_spin_eV": 0.1, "hole_mass_mₑ": 35, "hole_masses_by_direction_mₑ": {"in the ab plane": 23, "along c": "over 50"}, "hole_density_of_states_mass_mₑ": 17, "effective_density_of_valence_states_at_300_K_per_cm3": 1.8e+21, "valence_top_at": "zone-boundary point k = (0.5, 0.5, 0)", "distance_to_the_next_valence_band_of_its_spin_eV": "over 3", "distance_to_the_valence_top_of_the_other_spin_eV": 1.84}, "structure": {"cell": {"a": 6.134, "c": 8.501}, "sites": [["Rb", "4d", 0, 0.5, 0.25], ["Ca", "2a", 0, 0, 0], ["Fe", "2b", 0, 0, 0.5], ["F", "4e", 0, 0, 0.263], ["F", "8h", 0.2562, 0.2562, 0]], "relaxed_in": "r²SCAN+U (U = 2.5 eV on Fe)", "starting_structure": "a calculated one from the Alexandria database"}, "ground_state": {"method": "r²SCAN+U", "program": "dft", "energy_above_hull_meV_per_atom": 0, "magnetic_order": "ferromagnetic", "kind_of_order_is_decided_in_this_method": false}, "notes_on_the_results": {"notes": ["Holes, whose edge lies at the zone-boundary point k = (0.5, 0.5, 0): 23.1 mₑ in the ab plane and 38000 along c, with a harmonic mean of 34.6. Their density-of-states mass, that of one band with both spins which would hold as many carriers as all their valleys do, is 17.0 mₑ. At the edge's own wavevector, the next band of its spin lies 4.07 eV lower. Among the states within 0.1 eV of the edge, that vertical distance falls to about 3.84 eV. The other spin's edge lies about 1.84 eV lower.", "The remaining notes are on the crystal's structure and ground state.", "The magnetic order is undecided, since the lowest states are too close to rank with confidence.", "The gap depends on the order: in r²SCAN+U and on the same k-points, another state, with opposed spins and no net moment, has a gap that is 0.10 eV wider."], "on_the_method": {"known_error": "We have no test on magnets or on bands as narrow as its holes', whose masses depend strongly on the functional and the U, and whose real carriers often hop as small polarons."}}, "run_times": {"this_property": ["r²SCAN+U single point with band energies (10 atoms, 6×6×6 k-mesh, bands at 40 k-points, spin-polarised): 32 s on 4 vCPUs (Intel Xeon).", "r²SCAN+U single point with band energies, 4 runs (10 atoms, 6×6×6 k-mesh, spin-polarised): from 9 s (bands at 59 k-points) to 28 s (bands at 320 k-points) on 16 vCPUs (Intel Xeon), summing to 68 s.", "BoltzTraP2, band interpolation and Boltzmann transport (10 atoms, 5 bands, 110 irreducible k-points): 5 s on 4 vCPUs (Intel Xeon).", "Together these used 21 vCPU-minutes."]}}